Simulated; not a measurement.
{"formula": "CoZn6", "space_group": "Fm-3m", "property": "magnetic moments under pressure", "method": {"name": "r²SCAN, from cells of slightly less and more volume with the shape and atoms relaxed, at 0 K", "program": "dft", "known_error": "In our tests of r²SCAN on three strongly magnetic metals, the net moment's fall with pressure was within 12% of the measured one in two of them, but three times too small in YFe₂, and in 29 crystals whose d ln m/d ln V was 1 or more, another meta-GGA found no magnetic order in half, and typically differed by a factor of two in the rest."}, "notes": ["The remaining notes are on the crystal's structure and ground state.", "r²SCAN puts the magnetic metals Cr, Fe and Co too low in energy beside many of their compounds, so one that has been made can seem unstable, most of all where that element is among its competing phases.", "r²SCAN can give a metal moments that are too large, or that the real one lacks, and can choose the wrong order."], "structure": {"cell": {"a": 7.349}, "sites": [["Co", "4a", 0, 0, 0], ["Zn", "24d", 0, 0.25, 0.25]], "relaxed_in": "r²SCAN", "starting_structure": "a calculated one from the Open Quantum Materials Database"}, "values": {"log_moment_slope_with_log_volume": 1.94, "hydrostatic_bulk_modulus_GPa": 106}, "ground_state": {"method": "r²SCAN", "program": "dft", "energy_above_hull_meV_per_atom": 58, "magnetic_order": "ferromagnetic"}, "notes_on_the_results": {"notes": ["With 2% less and more volume (steps of 0.02 in ln V), and the shape and atoms relaxed, in the same magnetic order, the pressure changes by +2.21 and −2.01 GPa, which is a bulk modulus of 106 GPa.", "The integral of the spin density's size, which is 0.23 μB per atom, changes by −4.03% when squeezed and by +3.75% when stretched, so d ln m/d ln V is 1.94. The net moment changes by −0.034 and +0.029 μB per formula unit."]}, "run_times": {"this_property": ["r²SCAN relaxation in a fixed cell, 3 runs (7 atoms, 1,024 k-points, spin-polarised, 1 step): 4 to 10 s each on 16 vCPUs, summing to 22 s."]}}